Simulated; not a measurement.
{"formula": "IO2F", "space_group": "P2_12_12_1", "property": "electronic permittivity and Born charges", "method": {"name": "HSE06 perturbation theory, with the ions held, on the structure from r²SCAN+rVV10", "program": "dft", "known_error": "In our tests of HSE06 on 19 crystals without moments, the electronic permittivity was typically 2% from the measured one, and at worst 35% too low."}, "notes": ["The indices and the reflectance, at normal incidence, hold well below the gap and above the vibrations, and the polarisability is by Clausius and Mossotti's relation. A single permittivity is a mean over directions, and the single index and the reflectance follow from the mean electronic permittivity. The principal indices are listed lowest first, and the birefringence is their spread.", "Tensors have x along a and y in the plane of a and b, and a Born tensor is that of the atom at its site's listed position, with a row for each direction of the field. An element's sites are numbered in the structure's order.", "The structure's stability wasn't tested in HSE06.", "The values leave out spin–orbit coupling.", "The remaining notes are on the crystal's structure and ground state.", "The gap of a halide in r²SCAN+rVV10 is typically 25 to 35% too narrow, by our tests.", "With spin–orbit coupling a gap in r²SCAN+rVV10 is usually too narrow, so it needn't be nearer the real one than the gap without."], "structure": {"cell": {"a": 5.341, "b": 5.613, "c": 7.572}, "sites": [["I", "4a", 0.2092, 0.1071, 0.1677], ["O", "4a", 0.0696, 0.4479, 0.2567], ["O", "4a", 0.1031, 0.1682, 0.9488], ["F", "4a", 0.1313, 0.1793, 0.5808]], "relaxed_in": "r²SCAN+rVV10", "starting_structure": "a measured one from the Crystallography Open Database"}, "values": {"electronic_permittivity": 3.88, "refractive_index": 1.97, "principal_refractive_indices": [1.874, 1.969, 2.063], "birefringence": 0.189, "reflectance_below_the_gap": 0.107, "electronic_polarisability_Å3_per_formula_unit": 6.64, "electronic_permittivity_tensor": [[3.51, 0, 0], [0, 4.26, 0], [0, 0, 3.88]], "born_charges_e": [{"site": "I", "mean": 5.05, "tensor": [[4.24, -0.91, -0.36], [0.62, 5.96, 0.04], [-1.21, -0.03, 4.95]]}, {"site": "O1", "mean": -2.05, "tensor": [[-1.75, 1.11, 0.27], [1.93, -3.1, -0.91], [1.12, -1.32, -1.32]]}, {"site": "O2", "mean": -1.79, "tensor": [[-1.52, 0.43, -0.21], [0.39, -1.21, 0.38], [-0.6, 0.1, -2.64]]}, {"site": "F", "mean": -1.21, "tensor": [[-0.98, 0.95, -0.26], [0.44, -1.66, 0.5], [-0.08, 0.33, -0.99]]}]}, "ground_state": {"method": "r²SCAN+rVV10", "program": "dft", "energy_above_hull_meV_per_atom": 0, "magnetic_order": "none"}, "notes_on_the_results": {"notes": ["The remaining notes are on the crystal's structure and ground state.", "An estimate puts this formula's other structure higher. It rests on a stored DFT result in the DFT code's r²SCAN, shifted by a fit to the scale of the DFT code's r²SCAN+rVV10. Only the shift depends on a structure that a learned potential relaxed."]}, "run_times": {"this_property": ["HSE06 single point (16 atoms, 18 k-points): 15 s on 16 vCPUs (AMD EPYC).", "HSE06 DFPT permittivity and Born charges with their ground state (16 atoms, 18 k-points, further k-points of its own for the field's response): 56 s on 16 vCPUs (AMD EPYC).", "Together these used 19 vCPU-minutes."]}}